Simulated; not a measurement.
{"formula": "Er4Rh7Sb6", "space_group": "Im-3m", "property": "electron–phonon coupling and superconductivity", "method": {"name": "Harmonic phonons and their coupling to the electrons by linear response in r²SCAN, without spin–orbit coupling, and then the isotropic Eliashberg equations, with an assumed μ* of 0.13, the conventional value (arXiv:cond-mat/9604124), which we take at the phonons' root mean square energy", "program": "our DFT code", "known_error": "In our tests on 39 superconductors it gave 0.3 to 5.5 times the measured transition temperature, and typically 1.3 times, on 20 its λ was typically 1.5 times the value inferred from experiment, and a few metals that hardly superconduct, or don't, got transitions of up to 12 K, but no crystal in those tests has 4f moments."}, "notes": ["The mesh of phonons stands for a supercell 15 Å wide. The electrons' smearing of 0.4 eV, with which the phonons were calculated, can hide a weak charge-density wave. For the sums over the Fermi surface, the phonons and their coupling were interpolated onto a much denser mesh.", "The 4f moments of Er, which would break the pairs and could remove any transition, are left out.", "Our own script gets the gap at 0 K, which is Δ and not 2Δ, from the isotropic transition by Mitrović's fit, the coherence length from that gap, and the penetration depth from λ and the plasma energy, as means over directions for a crystal without defects.", "The remaining notes are on the crystal's structure and ground state.", "Er is calculated as trivalent, with its 4f electrons held in the core, so their moment and levels are left out. Its PAW file is pslibrary's, regenerated with an added f projector that was set by agreement with VASP.", "The ground state's values with spin–orbit coupling are our DFT code's without it, plus the changes that VASP finds in r²SCAN, since our DFT code can't add it with our PAW files that hold 4f electrons in the core."], "caution": "Some of these results are doubtful; see the notes after them.", "structure": {"cell": {"a": 8.694}, "sites": [["Er", "8c", 0.25, 0.25, 0.25], ["Rh", "2a", 0, 0, 0], ["Rh", "12d", 0.25, 0, 0.5], ["Sb", "12e", 0.317, 0, 0]], "relaxed_in": "r²SCAN", "starting_structure": "a calculated one from the Open Quantum Materials Database"}, "values": {"electron_phonon_coupling_lambda": 0.46, "lambda_by_the_element_that_moves": {"Er": 0.13, "Rh": 0.21, "Sb": 0.12}, "three_lowest_branches_share_of_lambda_percent": 6, "most_strongly_coupled_share_of_the_zone_that_gives_half_of_lambda_percent": 47, "superconducting_temperature_without_4f_moments_K": 0.63, "superconducting_temperature_at_other_mu_star_without_4f_moments_K": {"0.10": 1.2, "0.16": 0.28}, "superconducting_temperature_anisotropic_without_4f_moments_K": 0.72, "superconducting_temperature_by_mcmillans_formula_without_4f_moments_K": 0.71, "superconducting_temperature_by_allen_and_dynes_formula_without_4f_moments_K": 0.72, "superconducting_gap_without_4f_moments_meV": 0.096, "london_penetration_depth_without_4f_moments_nm": 91, "coherence_length_without_4f_moments_nm": 500, "sommerfeld_coefficient_with_phonon_enhancement_mJ_per_K2_per_mol_of_formula_units": 27, "states_of_both_spins_at_fermi_level_per_eV_per_atom": 0.46, "plasma_energy_eV": 2.6, "root_mean_square_fermi_speed_1e6_m_per_s": 0.34, "coupling_weighted_logarithmic_mean_phonon_energy_meV": 13, "coupling_weighted_root_mean_square_phonon_energy_meV": 14, "lambda_times_mean_square_phonon_energy_meV2": 95, "phonon_energy_below_which_half_of_lambda_lies_meV": 12, "highest_phonon_energy_meV": 29}, "ground_state": {"method": "r²SCAN", "program": "our DFT code", "energy_above_hull_meV_per_atom": 0, "magnetic_order_without_4f_moments": "none"}, "notes_on_the_results": {"notes": ["The anisotropic transition temperature is from equations that let the gap vary over the Fermi surface, and follow the density of states away from the Fermi level. At a quarter of that temperature, the middle 90% of the states at the Fermi level have gaps of 0.079 to 0.136 meV, a spread of 54% of their mean. With a transition under 1 K, that spread is unsure, and isn't among the values.", "With an eighth of the points on the mesh for the Fermi surface, λ comes out within 1%, and the transition within 0.1 K. The full mesh's density of states is within 3% of the converged one. The phonons' own mesh wasn't refined."]}, "run_times": {"this_property": ["Our DFT code, r²SCAN single point, 2 runs (17 atoms): 10 s (3×3×3 k-mesh) and 11 s (7×7×7 k-mesh) on 4 vCPUs.", "Our DFT code, r²SCAN relaxation (17 atoms, 5×5×5 k-mesh, 2 steps): 7 s on 16 vCPUs (Intel Xeon).", "Our DFT code, r²SCAN DFPT electron–phonon coupling with its ground state, Boltzmann resistivity and Eliashberg equations (17 atoms, 4×4×4 k-mesh, 2×2×2 q-mesh, 12×12×12 fine k- and q-mesh): 9.0 min on 60 vCPUs (AMD EPYC).", "Together these used 9.1 vCPU-hours."]}}